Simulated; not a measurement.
{"formula": "Ag2GaBS4", "space_group": "I-4", "property": "point defect", "of": {"defect": "S on Ga's site"}, "method": {"name": "HSE06 supercell at one k-point, with the atoms held where r²SCAN left them after a search in PBEsol, and corrected for its size", "program": "VASP 6.6.1, with our DFT code for the band gap and the permittivities, and pydefect 0.10.1 for the correction", "known_error": "This sort of defect wasn't checked systematically, but donors' levels deeper than 0.1 eV were 0.3 eV from measured ones on average, and anion vacancies' 0.5 eV."}, "notes": ["Charges from +3 to −3 were calculated, in a supercell of 48 atoms whose images lie 10.1 Å apart. There, at one mean-value k-point, away from Γ, VASP relaxed 26 defect structures with PBEsol, and then, with r²SCAN, the best at each charge that the defect held. A relaxation stops, often at its first step in the second functional, once it is predicted to gain under 4 meV more in the first or 8 meV in the second, and that gain is counted. One that runs out of steps may have up to 50 meV left. The size correction (after Kumagai and Oba) uses a static permittivity of 9.0 to 9.5 by axis.", "VASP then ran HSE06 on six of the defect's structures and on the perfect cell, with the atoms held. Those are the states that were stable in r²SCAN or might become so, and the hybrid hasn't tested any other charge. The valence-band top is the perfect cell's highest level, moved by r²SCAN's step from its k-point to the true top, and the gap of 2.8 eV is HSE06's by our DFT code.", "Only the nearest neighbours are listed, so longer bonds may be left out.", "The remaining notes are on the crystal's structure and ground state.", "r²SCAN puts Cu's and Ag's filled d levels too high, so such a compound's gap is typically 0.6 to 1.1 eV too narrow, and can close."], "caution": "Some of these results are doubtful; see the notes after them.", "structure": {"cell": {"a": 5.611, "c": 9.543}, "sites": [["Ag", "2a", 0, 0, 0], ["Ag", "2c", 0, 0.5, 0.25], ["Ga", "2b", 0, 0, 0.5], ["B", "2d", 0, 0.5, 0.75], ["S", "8g", 0.1853, 0.2802, 0.637]], "relaxed_in": "r²SCAN", "starting_structure": "a calculated one from the Alexandria database"}, "values": {"host_band_gap_eV": 2.82, "stable_charges": [1, 0, -1, -3], "further_charges_may_be_stable": true, "transition_levels": [{"charges": "+1/0", "above_valence_band_eV": 0.01, "below_conduction_band_eV": 2.81}, {"charges": "0/-1", "above_valence_band_eV": 0.85, "below_conduction_band_eV": 1.96}, {"charges": "-1/-3", "above_valence_band_eV": 1.96, "below_conduction_band_eV": 0.85}]}, "ground_state": {"method": "r²SCAN", "program": "our DFT code", "energy_above_hull_meV_per_atom": 20, "magnetic_order": "none"}, "notes_on_the_results": {"notes": ["As the Fermi level rises through the gap, the defect's charge goes from +1 to 0, then −1, then −3. (+1/0) lies 0.01 eV above the valence-band top and 2.81 eV below the conduction-band bottom. (0/−1) lies 0.85 eV above the valence-band top and 1.96 eV below the conduction-band bottom. (−1/−3) lies 1.96 eV above the valence-band top and 0.85 eV below the conduction-band bottom. It takes more than one electron at once, but there the charge −2 lies 0.04 eV higher, so near that a negative U isn't shown.", "Counting from the valence-band top, the study from r²SCAN's energies, in the same gap, has (+1/0) at 0.19 eV; (0/−1) at 1.02 eV; (−1/−2) at 1.86 eV; (−2/−3) at 1.96 eV.", "At a charge of +1, it has 2 S at 2.07 to 2.22 Å, where Ga had 4 S at 2.29 Å (of which 2 S are now 2.71 to 2.75 Å away), and lies 0.3 Å off the site. At a charge of 0, with one unpaired electron and 38% of the atoms' spin on one S, it has 2 S at 2.07 to 2.23 Å, where Ga had 4 S at 2.29 Å (of which 2 S are now 2.67 to 3.17 Å away), and lies 1.0 Å off the site. At a charge of −1, it has 2 S at 2.12 to 2.15 Å, where Ga had 4 S at 2.29 Å (of which 2 S are now 2.79 to 3.17 Å away), and lies 1.0 Å off the site, and one S atom has moved 0.8 Å away from the defect's site. At a charge of −3, it has 1 S at 2.06 Å and 1 Ag at 2.47 Å, where Ga had 4 S at 2.29 Å (of which 3 S are now 3.02 to 3.68 Å away), and lies 1.9 Å off the site, and 2 Ag atoms have moved 1.6 to 1.9 Å off their sites.", "The level (+1/0) lies so near the valence-band top that the charge +1 may not be stable. HSE06 often makes so wide a gap too narrow, by a few tenths of an eV or, in the widest, by over 2 eV, so levels may lie further from one edge or both than is given, and one just inside the true gap may be missed."]}, "run_times": {"this_property": ["Our DFT code, r²SCAN single point (8 atoms, 4×4×4 k-mesh): 8 s on 4 vCPUs (AMD EPYC).", "Our DFT code, HSE06 single point with band energies (8 atoms, 4×4×4 k-mesh, bands at 1 k-point): 25 s on 16 vCPUs (AMD EPYC).", "Our DFT code, r²SCAN single point with band energies (8 atoms, 5×5×5 k-mesh, bands at 4 k-points): 7 s on 4 vCPUs (AMD EPYC).", "Our DFT code, r²SCAN DFPT Γ-point phonons, permittivity and Born charges with their ground state (8 atoms, 5×5×5 k-mesh, further k-points of its own for the field's response): 21 s on 16 vCPUs (AMD EPYC).", "pydefect, finite-size charge corrections, 35 runs: 2 to 3 s each on 4 vCPUs, summing to 81 s.", "Its runs, timed or not, include those on the perfect crystal, and the semilocal search for the defect's structures."]}}